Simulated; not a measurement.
{"formula": "Sr8PtIn2", "space_group": "C2/m", "property": "orbital make-up of the electronic states", "method": {"name": "r²SCAN, with Löwdin's projections of the states", "program": "our DFT code", "known_error": "In our tests on 61 crystals, our DFT code and VASP agreed within 0.05 eV on a centre and 1 point on a share nine times in ten, but another choice of orbitals often changes a share by 10 to 60% of itself, and typically moves a centre by 0.1 eV, or by 0.3 for an early metal's d and 0.7 for a metal's p."}, "notes": ["Our DFT code projects the states on free atoms' orbitals, made orthogonal by Löwdin's method, and our own script averages over energy, so counts and shares are approximate.", "A shell's centre is the mean energy of the middle 80% of its filled states, over all its element's atoms, and its marks are the means around their 10% and 90% points. Its count includes its share of the bonds, so a formally empty shell has one too.", "Energies are from the Fermi level, and states are counted down to −12 eV, or −17 for In 5s and In 5p. A shell may have gaps between its marks, so its centre is a mean and needn't be a level. Weight in a distant band can pull a mark far out, and the centre too.", "Densities of states are of both spins, and are converged to about 5%, except beside narrow peaks and in dips. Those at the Fermi level are averaged over about 0.1 eV, so beside a steep edge they take in its tail.", "The rest of the states lies in shells that aren't named, such as most elements' outer s, or in no orbital, as between the atoms. Most metals' empty p shells aren't projected on, so their neighbours' counts and shares take in part of that weight.", "The empty d shell of Sr is projected on for the shares, and not for the counts.", "The d shell of Sr is wide enough to take in part of the neighbours' states, so its weight at the Fermi level can be too high.", "These states are calculated without spin–orbit coupling, which would split In 5p and Pt 5d."], "caution": "The crystal's structure or ground state is in some doubt; see the notes after the results.", "structure": {"cell": {"a": 20.127, "b": 5.765, "c": 7.705, "beta": 108.31}, "sites": [["Sr", "4i", 0.0931, 0, 0.4134], ["Sr", "4i", 0.1504, 0, 0.9524], ["Sr", "4i", 0.2884, 0, 0.7033], ["Sr", "4i", 0.4755, 0, 0.2025], ["Pt", "2a", 0, 0, 0], ["In", "4i", 0.3197, 0, 0.2923]], "relaxed_in": "r²SCAN", "starting_structure": "a calculated one from the Alexandria database"}, "values": {"filled_shells": {"Pt 5d": {"electrons_per_atom": 9.5, "centre_eV": -2.7, "lower_mark_eV": -2.8, "upper_mark_eV": -2.6}, "In 5s": {"electrons_per_atom": 1.7, "centre_eV": -5.04, "lower_mark_eV": -5.5, "upper_mark_eV": -3.0}, "In 5p": {"electrons_per_atom": 3.7, "centre_eV": -0.91, "lower_mark_eV": -1.9, "upper_mark_eV": -0.2}}, "states_at_the_fermi_level_per_eV_per_atom": 0.71, "mean_states_per_eV_per_atom_in_ranges_from_the_fermi_level": {"−1.5 to 0 eV": 0.66, "−0.3 to 0 eV": 0.9, "0 to 0.3 eV": 0.63, "0 to 1.5 eV": 0.8}, "shares_at_the_fermi_level_percent": {"Sr 4d": 63, "In 5p": 18, "Pt 5d": 1, "the rest": 16}, "states_at_the_fermi_level_per_eV_per_atom_of_its_element": {"Sr 4d": 0.62, "Pt 5d": 0.092, "In 5s": 0.019, "In 5p": 0.72}}, "ground_state": {"method": "r²SCAN", "program": "our DFT code", "energy_above_hull_meV_per_atom": 63, "magnetic_order": "ferromagnetic", "kind_of_order_is_decided_in_this_method": false}, "notes_on_the_results": {"notes": ["Within 1.5 eV of the Fermi level the density of states, per eV and atom and averaged over about 0.1 eV, is highest (1.24) at the upper end of that range. Within 1.5 eV of the Fermi level it is lowest (0.30) at −1.40 eV.", "The remaining notes are on the crystal's structure and ground state.", "The magnetic order is undecided, since the lowest states are too close to rank with confidence. DFT often gives a metal weak moments that the real one lacks, so this one's may not be real."]}, "run_times": {"this_property": ["Our DFT code, r²SCAN single point with density of states, 4 runs (11 atoms, 1,296-point k-mesh for the density of states, spin-polarised): from 4.6 min (245 k-points) to 7.4 min (800 k-points) on 16 vCPUs (AMD EPYC), summing to 24 min.", "Of these, the runs added for the analysis of the shells (methods run: r²SCAN) used 3.2 vCPU-hours.", "Of these, the runs added for the analysis of the Fermi level (methods run: r²SCAN) used 3.1 vCPU-hours.", "A calculation may also rest on runs that weren't added for it."]}}